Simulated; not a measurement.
{"formula": "Na4NpO2(CO3)3", "space_group": "Cc", "property": "electric field gradients and quadrupole couplings", "method": {"name": "r²SCAN+U (U = 1 eV on Np)", "program": "dft", "known_error": "In our tests on 74 crystals, none a known magnet or with a U, 83 quadrupole couplings lay typically 10% from the measured ones, but small ones can be far off, and in four salts with nearly degenerate d orbitals Fe's Mössbauer splittings were mostly 1.6 to 3 times too large."}, "notes": ["The gradients are for atoms at rest. Vzz is the tensor's principal value of largest size. A coupling is the size of eQVzz/h, for the isotope's tabulated quadrupole moment Q (Stone, IAEA, INDC(NDS)-0833, 2021). A site's number counts its element's sites in the structure's order.", "Spin–orbit coupling is left out, which can move the gradients at and beside Np. In our tests it moved some heavy elements' by next to nothing, and Bi's in Bi₂Se₃ by over half.", "The gradients are those of the magnetic state, whose order, uneven filling of the orbitals or slight distortion can give a site a gradient or an asymmetry that the structure's symmetry forbids. Where it makes a site's atoms differ, the largest is given. An NQR line leaves out the hyperfine field of that order, which would split it.", "The remaining notes are on the crystal's structure and ground state.", "The ground state's moments on neptunium are the spins alone, without the orbital moments that spin–orbit coupling brings. The real moments on neptunium, and their order, may be quite different, or they may vanish.", "With spin–orbit coupling a gap in r²SCAN+U is usually too narrow, so it needn't be nearer the real one than the gap without.", "r²SCAN+U can choose the wrong magnetic order, or give one to a crystal that really has none."], "caution": "Some of these results are doubtful; see the notes after them.", "structure": {"cell": {"a": 9.275, "b": 16.032, "c": 6.365, "beta": 92.22}, "sites": [["Na", "4a", 0, 0.0039, 0], ["Na", "4a", 0.0884, 0.2175, 0.793], ["Na", "4a", 0.1324, 0.438, 0.7982], ["Na", "4a", 0.2823, 0.1526, 0.2129], ["Np", "4a", 0.0019, 0.3342, 0.2576], ["C", "4a", 0.2937, 0.0361, 0.7976], ["C", "4a", 0.3011, 0.3726, 0.2206], ["C", "4a", 0.4084, 0.3347, 0.7376], ["O", "4a", 0.0297, 0.3324, 0.5398], ["O", "4a", 0.0403, 0.189, 0.2024], ["O", "4a", 0.1979, 0.4278, 0.1926], ["O", "4a", 0.2009, 0.0206, 0.2952], ["O", "4a", 0.2562, 0.2972, 0.2458], ["O", "4a", 0.2628, 0.1141, 0.8323], ["O", "4a", 0.3221, 0.2741, 0.7804], ["O", "4a", 0.3707, 0.4097, 0.731], ["O", "4a", 0.4289, 0.0225, 0.7632], ["O", "4a", 0.432, 0.3924, 0.2239], ["O", "4a", 0.4739, 0.1636, 0.4755]], "relaxed_in": "r²SCAN+U (U = 1 eV on Np)", "starting_structure": "a guess, made by putting other elements into another crystal's structure, and relaxing or resizing it with learned potentials"}, "values": {"sites": {"Na1": {"Vzz_1e21_V_per_m2": -1.06, "asymmetry": 0.67, "Vzz_axis": "at 23° to its shortest bond (to O)", "isotope": "23Na", "quadrupole_coupling_size_MHz": 2.68, "highest_NQR_line_MHz": 1.43}, "Na2": {"Vzz_1e21_V_per_m2": 1.45, "asymmetry": 0.7, "Vzz_axis": "along c", "isotope": "23Na", "quadrupole_coupling_size_MHz": 3.65, "highest_NQR_line_MHz": 1.97}, "Na3": {"Vzz_1e21_V_per_m2": -1.26, "asymmetry": 0.92, "Vzz_axis": "towards a neighbouring O", "isotope": "23Na", "quadrupole_coupling_size_MHz": 3.16, "highest_NQR_line_MHz": 1.79}, "Na4": {"Vzz_1e21_V_per_m2": 1.04, "asymmetry": 0.98, "isotope": "23Na", "quadrupole_coupling_size_MHz": 2.62, "highest_NQR_line_MHz": 1.5}, "Np": {"Vzz_1e21_V_per_m2": null}, "C1": {"Vzz_1e21_V_per_m2": 2.93, "asymmetry": 0.33}, "C2": {"Vzz_1e21_V_per_m2": 2.95, "asymmetry": 0.32}, "C3": {"Vzz_1e21_V_per_m2": 2.9, "asymmetry": 0.34}, "O1": {"Vzz_1e21_V_per_m2": 3.43, "asymmetry": 0.1, "isotope": "17O", "quadrupole_coupling_size_MHz": 2.12, "highest_NQR_line_MHz": 0.635}, "O2": {"Vzz_1e21_V_per_m2": 10.4, "asymmetry": 0.37, "isotope": "17O", "quadrupole_coupling_size_MHz": 6.46, "highest_NQR_line_MHz": 1.89}, "O3": {"Vzz_1e21_V_per_m2": 10.6, "asymmetry": 0.45, "isotope": "17O", "quadrupole_coupling_size_MHz": 6.59, "highest_NQR_line_MHz": 1.91}, "O4": {"Vzz_1e21_V_per_m2": -11.5, "asymmetry": 0.87, "isotope": "17O", "quadrupole_coupling_size_MHz": 7.15, "highest_NQR_line_MHz": 1.93}, "O5": {"Vzz_1e21_V_per_m2": 10.4, "asymmetry": 0.39, "isotope": "17O", "quadrupole_coupling_size_MHz": 6.46, "highest_NQR_line_MHz": 1.88}, "O6": {"Vzz_1e21_V_per_m2": 10.7, "asymmetry": 0.47, "isotope": "17O", "quadrupole_coupling_size_MHz": 6.63, "highest_NQR_line_MHz": 1.91}, "O7": {"Vzz_1e21_V_per_m2": 10.3, "asymmetry": 0.35, "isotope": "17O", "quadrupole_coupling_size_MHz": 6.38, "highest_NQR_line_MHz": 1.87}, "O8": {"Vzz_1e21_V_per_m2": -11.4, "asymmetry": 0.89, "isotope": "17O", "quadrupole_coupling_size_MHz": 7.03, "highest_NQR_line_MHz": 1.89}, "O9": {"Vzz_1e21_V_per_m2": 10.4, "asymmetry": 0.34, "isotope": "17O", "quadrupole_coupling_size_MHz": 6.41, "highest_NQR_line_MHz": 1.88}, "O10": {"Vzz_1e21_V_per_m2": -11.5, "asymmetry": 0.89, "isotope": "17O", "quadrupole_coupling_size_MHz": 7.14, "highest_NQR_line_MHz": 1.92}, "O11": {"Vzz_1e21_V_per_m2": 3.34, "asymmetry": 0.16, "isotope": "17O", "quadrupole_coupling_size_MHz": 2.07, "highest_NQR_line_MHz": 0.618}}}, "ground_state": {"method": "r²SCAN+U", "program": "dft", "energy_above_hull_meV_per_atom": 0, "magnetic_order": "ferromagnetic", "kind_of_order_is_decided_in_this_method": false}, "notes_on_the_results": {"notes": ["In 10²¹ V/m², Vzz comes out as +105 (asymmetry 0.10) at Np. That isn't given as a value, since the f shell may be partly filled, and this calculation can't be relied on for which of its orbitals are filled.", "Where the asymmetry is near 1, Vzz's sign and axis say little.", "The remaining notes are on the crystal's structure and ground state.", "The magnetic order is undecided, since the lowest states are too close to rank with confidence.", "The electrons with a U may settle in several states, and this is the lowest that a search found in this cell."]}, "run_times": {"this_property": ["r²SCAN+U single point with electric field gradients (38 atoms, 80 k-points, spin-polarised): 2.7 min on 16 vCPUs (Intel Xeon)."]}}